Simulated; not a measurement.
{"formula": "Mg2VN3", "space_group": "Cmc2_1", "property": "Raman spectrum", "method": {"name": "harmonic modes at Γ, from force constants, Born charges and Raman tensors by perturbation theory in r²SCAN, with Placzek's formula for a powder's areas at 532 nm and 300 K, off resonance", "program": "The DFT code, with our own scripts for the modes, their symmetries and their areas", "known_error": "In our tests on 40 insulators, half of 110 measured Raman lines were met within 1.4%, and nine in ten within 7%; the line of largest area was the one that is measured strongest in 8 of 10 crystals (whose spectra we took from memory), and no efficiency was set against a measured one."}, "notes": ["Strongest means of largest area. Widths aren't calculated, and a narrow line may stand taller.", "Only a few kinds of bond are examined in naming a mode's motion, so it may also stretch others.", "Stability away from Γ wasn't calculated.", "The remaining notes are on the crystal's structure and ground state.", "The gap in r²SCAN is typically 20 to 30% too narrow, by our tests."], "caution": "Some of these results are doubtful; see the notes after them.", "structure": {"cell": {"a": 9.849, "b": 5.788, "c": 5.05}, "sites": [["Mg", "8b", 0.1648, 0.1661, 0], ["V", "4a", 0, 0.3361, 0.4943], ["N", "4a", 0, 0.3641, 0.1296], ["N", "8b", 0.1484, 0.1839, 0.5824]], "relaxed_in": "r²SCAN", "starting_structure": "a calculated one from the Materials Project"}, "values": {"lines_allowed_by_symmetry": 33, "strongest_line_cm-1": 871, "strongest_line_percent_of_area": 43, "strongest_line_efficiency_1e-9_per_cm_per_sr": 630, "total_efficiency_1e-9_per_cm_per_sr": 1400, "lines": [{"frequency_cm-1": 202, "symmetry": "A2", "area_percent_of_strongest": 4, "kinetic_energy_and_motion": "Mg 49%, N 30%, V 21%"}, {"frequency_cm-1": 205, "symmetry": "A1", "area_percent_of_strongest": 8, "kinetic_energy_and_motion": "Mg 44%, N 28%, V 28%"}, {"frequency_cm-1": 261, "symmetry": "B1", "area_percent_of_strongest": 1, "kinetic_energy_and_motion": "Mg 93%"}, {"frequency_cm-1": 262, "symmetry": "A2", "area_percent_of_strongest": "<1", "kinetic_energy_and_motion": "Mg 92%"}, {"frequency_cm-1": 274, "symmetry": "A1", "area_percent_of_strongest": "<1", "kinetic_energy_and_motion": "Mg 58%, V 34%"}, {"frequency_cm-1": 276, "symmetry": "A2", "area_percent_of_strongest": 3, "kinetic_energy_and_motion": "Mg 55%, V 26%, N 19%"}, {"frequency_cm-1": 285, "symmetry": "B2", "area_percent_of_strongest": "<1", "kinetic_energy_and_motion": "Mg 67%, N 17%, V 16%"}, {"frequency_cm-1": 295, "symmetry": "B2", "area_percent_of_strongest": "<1", "kinetic_energy_and_motion": "V 46%, Mg 39%, N 16%"}, {"frequency_cm-1": 333, "symmetry": "B1", "area_percent_of_strongest": 3, "kinetic_energy_and_motion": "Mg 64%, N 30%"}, {"frequency_cm-1": 339, "symmetry": "A2", "area_percent_of_strongest": 1, "kinetic_energy_and_motion": "Mg 43%, N 34%, V 23%"}, {"frequency_cm-1": 351, "symmetry": "B2", "area_percent_of_strongest": 1, "kinetic_energy_and_motion": "Mg 75%"}, {"frequency_cm-1": 356, "symmetry": "A1", "area_percent_of_strongest": 7, "kinetic_energy_and_motion": "Mg 88%"}, {"frequency_cm-1": 369, "symmetry": "B1", "area_percent_of_strongest": "<1", "kinetic_energy_and_motion": "Mg 65%, V 25%"}, {"frequency_cm-1": 382, "symmetry": "A1", "area_percent_of_strongest": 2, "kinetic_energy_and_motion": "Mg 47%, V 44%"}, {"frequency_cm-1": 388, "symmetry": "B2", "area_percent_of_strongest": 10, "kinetic_energy_and_motion": "Mg 60%, V 29%"}, {"frequency_cm-1": 428, "symmetry": "A2", "area_percent_of_strongest": "<1", "kinetic_energy_and_motion": "N 66%, Mg 33%"}, {"frequency_cm-1": 437, "symmetry": "B1", "area_percent_of_strongest": 3, "kinetic_energy_and_motion": "N 74%, Mg 25%"}, {"frequency_cm-1": 442, "symmetry": "A1", "area_percent_of_strongest": 4, "kinetic_energy_and_motion": "N 73%, Mg 16%"}, {"frequency_cm-1": 465, "symmetry": "B1", "area_percent_of_strongest": 8, "kinetic_energy_and_motion": "N 92%"}, {"frequency_cm-1": 471, "symmetry": "A2", "area_percent_of_strongest": "<1", "kinetic_energy_and_motion": "N 91%"}, {"frequency_cm-1": 499, "symmetry": "B2", "area_percent_of_strongest": "<1", "kinetic_energy_and_motion": "N 80%"}, {"frequency_cm-1": 525, "symmetry": "A2", "area_percent_of_strongest": "<1", "kinetic_energy_and_motion": "N 82%, Mg 18%"}, {"frequency_cm-1": 543, "symmetry": "B1", "area_percent_of_strongest": 2, "kinetic_energy_and_motion": "N 85%"}, {"frequency_cm-1": 549, "symmetry": "B2", "area_percent_of_strongest": 9, "kinetic_energy_and_motion": "N 80%, Mg 18%"}, {"frequency_cm-1": 565, "symmetry": "A1", "area_percent_of_strongest": 4, "kinetic_energy_and_motion": "N 89%"}, {"frequency_cm-1": 584, "symmetry": "A1", "area_percent_of_strongest": 6, "kinetic_energy_and_motion": "N 78%, V 20%; stretches V–N"}, {"frequency_cm-1": 627, "symmetry": "A1", "area_percent_of_strongest": 16, "kinetic_energy_and_motion": "N 88%; stretches V–N"}, {"frequency_cm-1": 651, "symmetry": "B2", "area_percent_of_strongest": 13, "kinetic_energy_and_motion": "N 81%, V 19%; stretches V–N"}, {"frequency_cm-1": 690, "symmetry": "B2", "area_percent_of_strongest": 1, "kinetic_energy_and_motion": "N 74%, V 26%; stretches V–N"}, {"frequency_cm-1": 767, "symmetry": "B1", "area_percent_of_strongest": "<1", "kinetic_energy_and_motion": "N 73%, V 27%; stretches V–N"}, {"frequency_cm-1": 767, "symmetry": "A2", "area_percent_of_strongest": 5, "kinetic_energy_and_motion": "N 73%, V 27%; stretches V–N"}, {"frequency_cm-1": 855, "symmetry": "B2", "area_percent_of_strongest": 13, "kinetic_energy_and_motion": "N 99%; stretches V–N"}, {"frequency_cm-1": 871, "symmetry": "A1", "area_percent_of_strongest": 100, "kinetic_energy_and_motion": "N 89%; stretches V–N"}], "optical_modes_by_where_symmetry_allows_them": {"Raman": "8A2", "Raman and infrared": "9A1 + 7B1 + 9B2"}, "mean_electronic_permittivity": 5.69}, "ground_state": {"method": "r²SCAN", "program": "dft", "energy_above_hull_meV_per_atom": 0, "magnetic_order": "none"}, "notes_on_the_results": {"notes": ["In the vibration at 871 cm⁻¹, with the largest move of an atom taken as 0.1 Å, the first-order changes of length include −0.01 to +0.11 Å for V–N (1.76 to 1.86 Å long, and changing most at 1.76) and −0.05 to −0.01 Å for Mg–N (2.07 to 2.12 Å long, and changing most at 2.07).", "For the three strongest lines, the sites with at least 15% of the kinetic energy are: N2 (88%) in the A1 line at 871 cm⁻¹; N1 (87%) in the A1 line at 627 cm⁻¹; N1 (79%) and V (19%) in the B2 line at 651 cm⁻¹. An element's sites are numbered in the structure's order.", "With a least direct gap of only 2.52 eV in r²SCAN, the Raman strengths are rough, and in our test a gap of 1.2 eV gave ZnO the wrong strongest line. They grow fast as a gap narrows, so any error in the gap shows in them, and a laser of 2.33 eV that is near the real gap, or above it, gives other strengths, by resonance.", "Polar modes are given at their transverse frequencies, with only the Raman area that is scattered within about 15 cm⁻¹ of those. Their longitudinal and oblique waves scatter at other frequencies, up to 928 cm⁻¹, and are left out of the lines, the total and the shares."]}, "run_times": {"this_property": ["r²SCAN DFPT Γ-point phonons, permittivity and Born charges with their ground state (12 atoms, 96 k-points, further k-points of its own for the field's response): 87 s on 4 vCPUs (Intel Xeon Platinum 8175M).", "r²SCAN DFPT Raman tensors and χ⁽²⁾ with their ground state (12 atoms, 80 k-points, further k-points of its own for the field's response): 34 s on 16 vCPUs (AMD EPYC).", "Together these used 15 vCPU-minutes."]}}